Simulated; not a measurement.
{"formula": "AgPdAuF6", "space_group": "P4_2nm", "property": "surface energy and band edges", "of": {"face": "(1 0 0)", "termination": "F, with 2 F at 0.21 Å beneath it as cut"}, "method": {"name": "r²SCAN on a slab, with HSE06 for the band edges that are marked so", "program": "dft", "known_error": "In our tests on ten faces, ionisation energies were on average 0.4 eV off in HSE06 and 0.8 in r²SCAN, and up to 1.1 and 1.7 too low (MgO), and seven faces' affinities 0.3 and 0.4 eV off on average, and up to 0.9 and 1.2; the surface energy is untested."}, "notes": ["The band edges given are the crystal's own.", "The surface stress is rough: in our test on one face of a metal, it went from 0.8 to 1.9 N/m with the mesh and the thickness.", "The cut breaks 3.7 Ag–F (2.29 Å), 3.7 Au–F (2.26 Å) and 3.7 Pd–F (1.96 Å) bonds per nm², for the two new faces together.", "The slab is bare and stoichiometric. A learned potential (PET-OMat) chose its cut and starting positions, from which r²SCAN relaxed it, with its middle held. A reconstruction may have been missed.", "The remaining notes are on the crystal's structure and ground state.", "r²SCAN puts Cu's and Ag's filled d levels too high, so such a compound's gap is typically 1 to 2 eV too narrow, and can close.", "With spin–orbit coupling a gap in r²SCAN is usually too narrow, so it needn't be nearer the real one than the gap without."], "caution": "Some of these results are doubtful; see the notes after them.", "structure": {"cell": {"a": 5.067, "c": 10.548}, "sites": [["Ag", "2a", 0, 0, 0], ["Pd", "2a", 0, 0, 0.3348], ["Au", "2a", 0, 0, 0.6713], ["F", "4c", 0.1831, 0.1831, 0.475], ["F", "4c", 0.1873, 0.1873, 0.1959], ["F", "4c", 0.2267, 0.2267, 0.8346]], "relaxed_in": "r²SCAN", "starting_structure": "a calculated one from the Alexandria database", "slab": {"atoms": 72, "thickness_A": 20.3, "surface_cell": {"a": 5.07, "b": 10.55, "gamma": 90.0}}}, "values": {"surface_energy_J_per_m2": 0.44, "ionisation_energy_eV": 7.27, "electron_affinity_eV": 6.7, "ionisation_energy_hse06_eV": 7.95, "electron_affinity_hse06_eV": 6.72, "work_function_eV": 6.93, "gap_at_face_eV": 0.0, "tensile_surface_stress_averaged_over_directions_N_per_m": 0.9, "outer_atoms_move_out_from_slab_middle_A": {"F": -0.03}}, "ground_state": {"method": "r²SCAN", "program": "dft", "energy_above_hull_meV_per_atom": 100, "magnetic_order": "none"}, "notes_on_the_results": {"notes": ["The face has states of its own at the Fermi level. Moments or a larger reconstruction could open a gap and lower the energy.", "HSE06 was run on a mesh that is coarse for a slab with no gap, so its band edges are less sure.", "The values leave out spin–orbit coupling, which takes the crystal's gap from 0.57 to 0.46 eV, and can move both band edges."]}, "run_times": {"this_property": ["The learned potential PET-OMat, first guess at the structure, which DFT may not use (18 atoms): 9 s on 4 vCPUs (AMD EPYC).", "The learned potential PET-OMat, screening and relaxations of candidate slabs, 4 runs (at most 128 atoms): from 95 s (1 face) to 7.7 min (13 faces) on 16 vCPUs (AMD EPYC), summing to 16 min.", "r²SCAN single point, 14 runs: from 26 s (54 atoms, 6 k-points, cell with vacuum) to 6.6 min (72 atoms, 66 k-points, cell with vacuum) on 16 vCPUs (Intel Xeon), summing to 31 min.", "r²SCAN single point, 3 runs (18 atoms): from 47 s to 79 s (both of those: 144 k-points) on 4 vCPUs (Intel Xeon), summing to 3.3 min.", "r²SCAN relaxation in a fixed cell, 9 runs (cell with vacuum): from 74 s (54 atoms, 12 k-points, 7 steps) to 4.7 min (54 atoms, 24 k-points, 6 steps) on 16 vCPUs (Intel Xeon), summing to 28 min.", "r²SCAN single point with band energies, 2 runs (90 atoms, cell with vacuum): 3.0 min (12 k-points, bands at 14 k-points) and 7.5 min (18 k-points, bands at 18 k-points) on 16 vCPUs (Intel Xeon).", "r²SCAN single point with band energies (18 atoms, 64 k-points, bands at 1 k-point): 27 s on 4 vCPUs (Intel Xeon).", "HSE06 single point, 4 runs: from 32 s (18 atoms, 64 k-points) to 5.7 min (54 atoms, 8 k-points, cell with vacuum) on 16 vCPUs, summing to 14 min.", "Together these used 27 vCPU-hours.", "These runs were for 5 cuts of its faces together."]}}